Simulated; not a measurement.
{"formula": "NaLiSc2F8", "space_group": "Cmmm", "property": "orbital make-up of the electronic states", "method": {"name": "r²SCAN, with Löwdin's projections of the states", "program": "our DFT code", "known_error": "In our tests on 61 crystals, our DFT code and VASP agreed within 0.05 eV on a centre and 1 point on a share nine times in ten, but another choice of orbitals often changes a share by 10 to 60% of itself, and typically moves a centre by 0.1 eV, or by 0.3 for an early metal's d and 0.7 for a metal's p."}, "notes": ["Our DFT code projects the states on free atoms' orbitals, made orthogonal by Löwdin's method, and our own script averages over energy, so counts and shares are approximate.", "A shell's centre is the mean energy of the middle 80% of its filled states, over all its element's atoms, and its marks are the means around their 10% and 90% points. Its count includes its share of the bonds, so a formally empty shell has one too.", "What a shell has below the lowest energy that is counted, as in the 2s bands of N, O and F, is left out, so its count can be short.", "Energies are from the valence-band top, and states are counted down to −12 eV. A shell may have gaps between its marks, so its centre is a mean and needn't be a level. Weight in a distant band can pull a mark far out, and the centre too.", "The shares of the highest filled and the lowest empty state are means over any states that are degenerate with them. Those within 0.3 eV can differ, since a flatter band nearby can outweigh that state.", "The rest of the states lies in shells that aren't named, such as most elements' outer s, or in no orbital, as between the atoms. Most metals' empty p shells aren't projected on, so their neighbours' counts and shares take in part of that weight.", "The d shell of Sc is wide enough to take in part of the neighbours' states, so its weight in the filled states can be too high.", "The remaining notes are on the crystal's structure and ground state.", "The gap of a halide in r²SCAN is typically 25 to 35% too narrow, by our tests."], "values": {"filled_shells": {"Sc 3d": {"electrons_per_atom": 1.0, "centre_eV": -2.13, "lower_mark_eV": -2.9, "upper_mark_eV": -0.8}, "F 2p": {"electrons_per_atom": 5.6, "centre_eV": -1.32, "lower_mark_eV": -2.6, "upper_mark_eV": -0.3}}, "shares_within_0.3_eV_of_the_valence_band_top_percent": {"F 2p": 99, "Sc 3d": 1, "the rest": 1}, "shares_within_0.3_eV_of_the_conduction_band_bottom_percent": {"Sc 3d": 89, "F 2p": 7, "the rest": 4}, "shares_of_the_highest_filled_state_percent": {"F 2p": 99, "Sc 3d": 1}, "shares_of_the_lowest_empty_state_percent": {"Sc 3d": 85, "F 2p": 7, "the rest": 8}}, "structure": {"cell": {"a": 6.7, "b": 6.972, "c": 6.478}, "sites": [["Na", "2a", 0, 0, 0], ["Li", "2d", 0, 0, 0.5], ["Sc", "4l", 0, 0.5, 0.2551], ["F", "4i", 0, 0.3206, 0], ["F", "4j", 0, 0.3115, 0.5], ["F", "8o", 0.2071, 0, 0.2693]], "relaxed_in": "r²SCAN", "starting_structure": "a calculated one from the Alexandria database"}, "ground_state": {"method": "r²SCAN", "program": "our DFT code", "energy_above_hull_meV_per_atom": 49, "magnetic_order": "none"}, "run_times": {"this_property": ["Our DFT code, r²SCAN single point with density of states (12 atoms, 100 k-points, 1,296-point k-mesh for the density of states): 13 s on 16 vCPUs (Intel Xeon)."]}}